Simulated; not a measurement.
{"formula": "Sb3SeS3", "space_group": "P-1", "property": "Seebeck coefficient against doping and temperature", "of": {"carriers": "holes"}, "method": {"name": "Boltzmann equation at a constant relaxation time, on HSE06's bands with spin–orbit coupling, as our own script fitted them to its levels and r²SCAN's", "program": "The DFT code and BoltzTraP2 26.3.1", "known_error": "In our tests on five undoped semimetals at 300 K, it had the wrong sign in two, and missed the measured coefficients by 8 to 79 μV/K, while it gave another, Fe₂VAl, a false gap of about 1 eV. In later tests with the DFT code on ScAs and WSi₂, whose bands overlap by over 1 eV, it had the right signs, and missed their small coefficients by up to 7 μV/K. Our only test on a doped crystal whose bands overlap by over 0.1 eV in r²SCAN was Cu₃SbSe₄, which is really a semiconductor, and there it missed measured coefficients by up to 370 μV/K. Our checks add no k-points between the lines that a note describes, so a value can occasionally be off by several times what they show, above all where many bands cross near an edge, as in a supercell."}, "notes": ["Each mass is that of one parabolic band with as many holes and the same conductivity or Seebeck coefficient. Those are of the holes alone, and count the undoped crystal's own among them. The Seebeck mass is null where no such band was found.", "While one sign of carrier conducts, the coefficient depends on how the relaxation time changes with energy, and not on its length. The second set of values has scattering in proportion to the density of states, which in doped crystals missed measurements by more, nearly always falling short, and sometimes had the wrong sign. Among undoped semimetals it had the measured sign in CoSi, NbP, NbAs, TaAs and ScAs, but on r²SCAN's bands not in Fe₂VAl.", "Doping only moves the Fermi level in the static crystal's bands, which is crude at 10²¹ per cm³. Phonon drag and polarons are left out, and whether the crystal can be so doped or so heated isn't calculated."], "caution": "Some of these results are doubtful; see the notes after them.", "structure": {"cell": {"a": 6.264, "b": 7.832, "c": 8.248, "alpha": 88.68, "beta": 88.69, "gamma": 73.18}, "sites": [["Sb", "2i", 0.2327, 0.3054, 0.1444], ["Sb", "2i", 0.2638, 0.3205, 0.6832], ["Sb", "2i", 0.2583, 0.8072, 0.1735], ["Se", "2i", 0.2084, 0.0671, 0.3726], ["S", "2i", 0.1848, 0.5876, 0.368], ["S", "2i", 0.1859, 0.5831, 0.8612], ["S", "2i", 0.2046, 0.1036, 0.8916]], "relaxed_in": "r²SCAN+rVV10", "starting_structure": "a calculated one from the Alexandria database"}, "values": {"net_doping_per_cm3": [1e+18, 1e+19, 1e+20, 1e+21], "seebeck_coefficient_microvolt_per_K": {"300 K": [-1, -1, -1, -4], "600 K": [-2, -2, -3, -8], "900 K": [-4, -4, -5, -12]}, "seebeck_coefficient_with_scattering_by_density_of_states_microvolt_per_K": {"300 K": [-2, -2, -2, -5], "600 K": [-9, -9, -8, -9], "900 K": [-15, -15, -15, -15]}, "seebeck_coefficient_by_axis_microvolt_per_K": {"best conducting": {"300 K": [-3, -3, -4, -6], "600 K": [-7, -7, -7, -11], "900 K": [-10, -10, -10, -17]}, "second": {"300 K": [25, 25, 23, 10], "600 K": [46, 46, 43, 19], "900 K": [59, 58, 55, 27]}, "third": {"300 K": [19, 19, 17, 4], "600 K": [36, 35, 32, 8], "900 K": [44, 44, 41, 13]}}, "conductivity_over_relaxation_time_1e18_per_ohm_m_s": {"300 K": [150, 150, 150, 140], "600 K": [150, 150, 150, 140], "900 K": [140, 140, 140, 140]}, "conductivity_over_relaxation_time_by_axis_1e18_per_ohm_m_s": {"best conducting": {"300 K": [400, 400, 400, 360], "600 K": [400, 400, 400, 360], "900 K": [400, 400, 390, 350]}, "second": {"300 K": [26, 26, 28, 40], "600 K": [26, 26, 27, 40], "900 K": [26, 26, 27, 39]}, "third": {"300 K": [12, 12, 13, 16], "600 K": [12, 12, 12, 15], "900 K": [11, 11, 12, 15]}}, "undoped_seebeck_coefficient_microvolt_per_K": {"300 K": -1, "600 K": -2, "900 K": -4}, "undoped_seebeck_coefficient_with_scattering_by_density_of_states_microvolt_per_K": {"300 K": -2, "600 K": -9, "900 K": -15}, "undoped_seebeck_coefficient_by_axis_microvolt_per_K": {"best conducting": {"300 K": -3, "600 K": -7, "900 K": -10}, "second": {"300 K": 25, "600 K": 46, "900 K": 59}, "third": {"300 K": 19, "600 K": 36, "900 K": 44}}, "undoped_conductivity_over_relaxation_time_1e18_per_ohm_m_s": {"300 K": 150, "600 K": 150, "900 K": 140}, "undoped_conductivity_over_relaxation_time_by_axis_1e18_per_ohm_m_s": {"best conducting": {"300 K": 400, "600 K": 400, "900 K": 400}, "second": {"300 K": 26, "600 K": 26, "900 K": 26}, "third": {"300 K": 12, "600 K": 12, "900 K": 11}}, "undoped_carriers_of_each_sign_per_cm3": {"300 K": 2.2e+21, "600 K": 2.2e+21, "900 K": 2.2e+21}, "fermi_level_below_the_valence_band_top_eV": {"300 K": [1.08, 1.08, 1.1, 1.28], "600 K": [1.08, 1.08, 1.1, 1.28], "900 K": [1.07, 1.08, 1.09, 1.27]}, "conductivity_mass_in_electron_masses": {"300 K": [0.77, 0.77, 0.78, 0.88], "600 K": [0.77, 0.77, 0.78, 0.89], "900 K": [0.77, 0.77, 0.78, 0.89]}, "seebeck_mass_in_electron_masses": {"300 K": [null, null, null, null], "600 K": [null, null, null, null], "900 K": [null, null, null, null]}, "overlap_of_these_bands_eV": 2.0}, "ground_state": {"method": "r²SCAN+rVV10", "program": "dft", "energy_above_hull_meV_per_atom": 97, "magnetic_order": "none"}, "notes_on_the_results": {"notes": ["The bands are r²SCAN's, corrected by a fit to HSE06's own levels at 49 k-points. Near the edges the fit misses a point that is left out of it by about 9 meV, on average.", "The bands have an overlap of 2.00 eV. A narrow gap or an overlap can change much with the method, and these results with it. HSE06 was made self-consistent on a thin k-mesh, which can widen a narrow gap by about 0.05 eV.", "Within 0.3 eV of their top, the valence bands have maxima at the zone-boundary point k = (0, 0.5, 0.5) (one valley). Here k is in the reciprocal axes of the conventional cell. Valleys with a barrier of under 15 meV between them count as one. Where two bands cross, the interpolation can make the crossing look like a valley.", "The sums count the calculated bands' states within 1.2 eV of the band edges, with BoltzTraP2's limit on the Fermi function's argument (fd._FD_XMAX) set to 60. For the second set, our script finds the mean squared velocity at each energy in bins of 0.005 meV, on up to eight randomly shifted k-meshes.", "BoltzTraP2 interpolated the bands from 1,652 k-points that symmetry leaves distinct, and misses further points in and around the overlap by about 1 meV. The crystal's lattice planes lie up to 8.2 Å apart, so each k-point near a band edge was put on a line of 16 across the zone, at right angles to those planes. As a check, the sums were repeated with lines of half as many, and with a Fourier series that is smoother from one line to the next, and on a coarser mesh of the interpolated bands, each time with other random shifts. That changes the given tables of Seebeck coefficients and conductivities by 1% or less, with a coefficient's size taken as at least 86 μV/K and at most 500.", "If the real crystal has a gap, even HSE06 may leave it too narrow or closed, since the structure was relaxed without one, which can move the bonds that set it.", "The undoped crystal's own electrons and holes change the coefficient by 10 μV/K or more up to 10²¹ per cm³ at 300 K, up to 10²¹ at 600 K and up to 10²¹ at 900 K, and the second set's often at heavier doping and lower temperature too. Those values, of which some even have their sign reversed, hang on the overlap, and on giving electrons and holes the same relaxation time.", "The undoped values hang on the overlap, and the coefficient above all on the assumption that electrons and holes have the same relaxation time.", "The values without an axis are for grains of all orientations side by side. In so low a symmetry the axes are the conductivity's principal ones, which are found anew at each doping and temperature. It can conduct under 5% as well along the third as it does at best, so the coefficient there is of little use, and a few carriers of the other sign can set it.", "No doping that was calculated gives the coefficient the carriers' own sign, so they have no power factor."]}, "run_times": {"this_property": ["r²SCAN single point (14 atoms, 24 k-points): 12 s on 4 vCPUs (AMD EPYC).", "r²SCAN single point (14 atoms, 240 k-points): 22 s on 16 vCPUs (AMD EPYC).", "r²SCAN single point with band energies (14 atoms, 120 k-points, bands at 322 k-points): 26 s on 16 vCPUs (AMD EPYC).", "r²SCAN+SOC single point with band energies, 11 runs (14 atoms, 144 k-points): from 48 s (bands at 7 k-points) to 3.3 min (bands at 71 k-points) on 16 vCPUs (Intel Xeon), summing to 22 min.", "Gaussian-process model of a hybrid's correction to the bands, 4 runs: 1 to 2 s each on 4 vCPUs (AMD EPYC), summing to 5 s.", "HSE06+SOC single point with band energies, 4 runs (14 atoms, 12 k-points, light settings): from 90 s (bands at 9 k-points) to 2.6 min (bands at 12 k-points) on 32 vCPUs (Intel Xeon), summing to 8.2 min.", "r²SCAN+SOC single point with band energies, 12 runs (14 atoms, 144 k-points): from 90 s to 6.4 min (both of those: bands at 89 k-points) on 16 vCPUs (Intel Xeon), summing to 31 min.", "BoltzTraP2, band interpolation and Boltzmann transport, 4 runs (14 atoms, 16 bands): from 25 s to 1.7 min (both of those: 1,652 irreducible k-points) on 4 vCPUs, summing to 3.3 min.", "BoltzTraP2, band interpolation and search for valleys (14 atoms, 16 bands, 592 irreducible k-points): 9 s on 4 vCPUs (Intel Xeon).", "Together these used 19 vCPU-hours."]}}